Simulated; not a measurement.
{"formula": "K2BaCdP2", "space_group": "Pmc2_1", "property": "effective masses", "method": {"name": "r²SCAN+rVV10 without spin–orbit coupling or phonons, as the bare bands' conductivity masses, averaged over each edge's carriers at 300 K", "program": "The DFT code and BoltzTraP2 26.3.1", "known_error": "In our tests against HSE06 with spin–orbit coupling, r²SCAN's mean masses were 8% off for the electrons of 12 semiconductors and 13% off for the holes of nine, which were mostly too light."}, "notes": ["A carrier's mass is the harmonic mean over directions.", "The distance to the next band is the least at one k-point, among the states within 0.1 eV of the edge.", "Coordinates of k are in the reciprocal axes of the conventional cell."], "caution": "The crystal's structure or ground state is in some doubt; see the notes after the results.", "structure": {"cell": {"a": 4.659, "b": 9.167, "c": 7.937}, "sites": [["K", "2a", 0, 0.1635, 0], ["K", "2b", 0.5, 0.0745, 0.3273], ["Ba", "2a", 0, 0.4407, 0.3485], ["Cd", "2b", 0.5, 0.3171, 0.692], ["P", "2a", 0, 0.1787, 0.6088], ["P", "2b", 0.5, 0.3925, 0.0508]], "relaxed_in": "r²SCAN+rVV10", "starting_structure": "a calculated one, made by putting other elements into a structure from the Materials Project or the Crystallography Open Database and relaxing it with the learned potential PET-OMat"}, "values": {"electron_mass_mₑ": 0.2, "electron_masses_by_direction_mₑ": {"along a": 0.14, "along c": 0.24, "along b": 0.26}, "electron_density_of_states_mass_mₑ": 0.19, "effective_density_of_conduction_states_at_300_K_per_cm3": 2.1e+18, "conduction_bottom_at": "Γ", "distance_to_the_next_conduction_band_eV": 1.08, "hole_mass_mₑ": 1.2, "hole_masses_by_direction_mₑ": {"along a": 0.71, "along c": 1.0, "along b": 20}, "hole_density_of_states_mass_mₑ": 1.8, "effective_density_of_valence_states_at_300_K_per_cm3": 5.9e+19, "valence_top_at": "zone-boundary point k = (0, 0.5, 0)", "distance_to_the_next_valence_band_eV": 0.09}, "ground_state": {"method": "r²SCAN+rVV10", "program": "dft", "energy_above_hull_meV_per_atom": 0, "magnetic_order": "none"}, "notes_on_the_results": {"notes": ["The remaining notes are on the crystal's structure and ground state.", "At its size, the gap in r²SCAN+rVV10 is typically 20 to 40% too narrow, by our tests, and can be under half the real one."]}, "run_times": {"this_property": ["r²SCAN+rVV10 single point with band energies, 6 runs (12 atoms, 72 k-points): from 22 s (bands at 98 k-points) to 38 s (bands at 320 k-points) on 16 vCPUs (Intel Xeon), summing to 2.7 min.", "BoltzTraP2, band interpolation and Boltzmann transport (12 atoms, 5 bands, 417 irreducible k-points): 13 s on 4 vCPUs (AMD EPYC).", "Together these used 44 vCPU-minutes."]}}